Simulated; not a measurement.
{"formula": "FeTiO3", "space_group": "R-3", "property": "relaxed structure and ground state", "method": {"name": "r²SCAN", "program": "dft", "in_general": "The crystal is relaxed with density functional theory in a plane-wave PAW code, using r²SCAN, a meta-GGA functional, with spin. DFT starts from a learned potential's guess (PET-MAD or PET-OMat) where that lies near the starting structure, and from the starting structure too where the guess goes far. A few collinear magnetic orders are tried wherever a moment survives, and the relaxation keeps the starting symmetry unless such an order lowers it. All this is at 0 K, for perfectly ordered crystals, without zero-point energy, spin–orbit coupling, a Hubbard U or long-range dispersion forces.", "caveats": ["The ground state's runs didn't search the filling of the open d or f shell, so a state of lower energy, perhaps with a gap, may have been missed."]}, "caution": "Some of these results are doubtful; see the notes after them.", "values": {"volume_Å3_per_atom": 10.26, "density_g_per_cm3": 4.91, "formation_energy_eV_per_atom": -2.541, "cohesive_energy_eV_per_atom": 6.12, "band_gap_eV": 0.08, "least_direct_gap_eV": 0.18, "magnetic_order": "ferromagnetic", "net_spin_moment_μB_per_formula_unit": 4.0, "largest_atomic_spin_moment_μB": 3.51}, "structure": {"cell": {"a": 5.084, "c": 13.755}, "sites": [["Fe", "6c", 0, 0, 0.1491], ["Ti", "6c", 0, 0, 0.3503], ["O", "18f", 0.0136, 0.363, 0.9198]], "relaxed_in": "r²SCAN", "starting_structure": "a measured one from the Crystallography Open Database", "before_relaxation": {"space_group": "R-3", "cell": {"a": 5.088, "c": 14.091}, "sites": [["Fe", "6c", 0, 0, 0.1446], ["Ti", "6c", 0, 0, 0.3536], ["O", "18f", 0.0162, 0.373, 0.9217]]}}, "measured": ["Measured at an unlisted temperature: a = 5.088 Å and c = 14.091 Å (Yamanaka et al., Physics and Chemistry of Minerals, 2007; COD 9010912). The relaxed volume is 2.5% smaller. In the measured cell, the relaxed fractional coordinates put every atom within 0.07 Å of its measured place."], "notes_on_the_results": {"notes": ["Relaxed FeTiO₃: space group R-3, 10 atoms in the primitive cell, 10.26 Å³ per atom, 4.91 g/cm³", "Neighbours: Fe has 6 O (3 at 2.04 and 3 at 2.14 Å) [FeO₆ octahedron, angles 80 to 100°]. Ti has 6 O (3 at 1.90 and 3 at 2.07 Å) [TiO₆ octahedron, angles 83 to 101°]. O has 2 Ti at 1.90 and 2.07 Å and 2 Fe at 2.04 and 2.14 Å. The shortest Fe–Ti distance is 2.77 Å, Ti–Ti 2.97 Å and Fe–Fe 2.97 Å.", "Formation energy: −2.541 eV per atom, from ferromagnetic bcc Fe (space group Im-3m), ω-Ti (space group P6/mmm, lower in r²SCAN than its usual form) and O₂ molecules.", "Cohesive energy: 6.12 eV per atom, from free atoms. The elements' own are Fe 4.67, Ti 4.68, O 2.84. The calculated values leave out spin–orbit coupling, which lowers the cohesive energy of this crystal by 0.02 eV per atom, to 6.10. That estimate has only the changes in the elements' own cohesive energies.", "Magnetism: ferromagnetic, with a net moment of 4.00 μB per formula unit (μ₀M = 0.908 T). The moments within atomic spheres, whose radii are about 0.4 of each atom's shortest bond and so grow with it, are Fe 3.51, Ti −0.04, O 0.09 μB.", "This is the lowest state found from ten collinear starts. On the structure relaxed from parallel spins, rougher runs with fewer k-points give the states these energies in meV per Fe, by the share of Fe–Fe pairs that are opposed: parallel, 0; none at 2.97 Å and half at 4.10 Å, +12.3; none at 2.97 Å and all at 4.10 Å, +24; 1/3 at 2.97 Å and all at 4.10 Å, +44; all at 2.97 Å and all at 4.10 Å, +108. With each relaxed and with the full k-points, the best other state of short period lies 24 meV per Fe higher. An order that turns over less often, as with two layers up and two down, or unevenly, as with one spin in four, lies closer to parallel spins, at +12.0 meV per Fe with the full k-points, but isn't counted as the best other state. The list leaves out further states, from +46 up.", "The Fe ions lie on a symmetry axis with their d level partly filled, and no run started from a Jahn–Teller distortion that alternates from ion to ion. So r²SCAN could have missed a gap that needs such a distortion, or an order of the orbitals or charges.", "Band gap (r²SCAN): 0.08 eV, indirect, from the zone-boundary point k = (0, 0, 1.5) to Γ. Both edges belong to the minority spin. The least direct gap within one spin is 0.18 eV, at Γ. Here k is in the reciprocal axes of the conventional cell."]}, "run_times": {"this_calculation": ["r²SCAN single point, 5 runs (10 atoms): from 3 s (6×6×6 k-mesh, light settings) to 22 s (98 k-points, spin-polarised) on 4 vCPUs (AMD EPYC), summing to 58 s.", "r²SCAN single point, 12 runs (spin-polarised): from 5 s (20 atoms, 108 k-points, light settings) to 51 s (40 atoms, 256 k-points) on 16 vCPUs, summing to 4.9 min.", "r²SCAN relaxation, with its SCF unconverged (10 atoms, 432 k-points, spin-polarised, 1 step): 39 s on 16 vCPUs (AMD EPYC).", "r²SCAN relaxation, 3 runs (spin-polarised): from 37 s (20 atoms, 108 k-points, 6 steps) to 2.2 min (10 atoms, 432 k-points, 8 steps) on 16 vCPUs (AMD EPYC), summing to 4.5 min.", "r²SCAN single point with band energies, 2 runs (10 atoms, 1,024 k-points, spin-polarised): 18 s (bands at 13 k-points) and 25 s (bands at 393 k-points) on 16 vCPUs (AMD EPYC).", "Together these used 2.9 vCPU-hours."]}}